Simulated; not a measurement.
{"subject": "A step of wet etching: the Si–O bond of Si(OH)₂–O in the ring Si(OH)₂O(SiH₂O)₄, attacked in water by HF with H₃O⁺, with 3 further water molecules", "context": "The cluster is a free molecule that stands for one site of SiO₂, with no lattice to hold it. The etchant is met in acidified HF. Clusters and etchants are crossed systematically, so this needn't be a workable etch, and one step's rate isn't a film's etch rate.", "cluster_smiles": "O[Si:1]1(O)O[SiH2]O[SiH2]O[SiH2]O[SiH2][O:2]1", "etchant_smiles": "[FH:3].[OH3+]", "numbered_atoms": "1 is the centre, 2 leaves it, and 3 or an atom like it attacks. Protons on N, O, S and halogens are free to move, so the names are of the starting forms.", "total_charge": 1, "method": {"search": "A learned potential (OrbMol-v2), with a correction for the solvent that we fitted to DFT, searched at random for the complexes, intermediates and saddles, with protons passing directly or by way of the other molecules. It kept only paths on which the named etchant breaks the named bond, though a water may bind the centre too, and which leave the cluster's other bonds whole. So an attack by another of the molecules, on another bond or on a capping group may be faster. Most of that search ran on a quicker network that we taught to copy the potential, which then refined the lowest. All structures are closed shells, so no path by way of radicals, or of the solid's own electrons and holes, was searched.", "structures_and_vibrations": "B3LYP-D4 in PySCF, in a C-PCM continuum of water with SMD's radii (but at least 2 Å for metals), then converged the lowest candidates, followed each saddle downhill to both its ends by relaxations in short steps, and gave the vibrations, by differences of its forces. Its basis is def2-SVP on H to F, and def2-TZVP on heavier atoms without the main groups' f functions, with diffuse functions on N, chalcogens and halogens. Every structure, vibration and energy here is from DFT or beyond. ", "energies": "Final energies are single points by PySCF, in the def2-TZVPD basis with density fitting, in SMD's continuum of water at 25 °C, with SMD18's radii for Br and I and at least 2 Å for each metal. Elements past Kr have def2's scalar-relativistic core potentials, and there is no other relativity, no spin–orbit coupling and no counterpoise correction. The second continuum is C-PCM, with 1.2 times the van der Waals radii (1.32 Å for H, and at least 2.4 Å for metals) and no surface tensions. The values in a vacuum are on the same structures. There most ions with two or more negative charges don't bind their last electrons, which only the basis holds in. CCSD(T) is a composite estimate of its basis limit in a vacuum, with ωB97M-V's solvation energy added: Hartree–Fock in quadruple zeta, MP2's correlation extrapolated from triple and quadruple zeta (both by PySCF), and Psi4's DLPNO-CCSD(T) less its local MP2 in triple zeta, with its normal cut-offs, but for a tight one on pairs and looser ones on triples. The bases are jun-cc-pV(n+d)Z for H, B to F and Al to Cl, cc-pwCVnZ for the d block, and aug-cc-pwCVnZ less its highest diffuse shell for the heavier p block, with core potentials from Cu on. The d block's outer cores and the heavier p block's d shells are correlated, and other cores are frozen. On 14 small reactions of ours, the local approximation was 0.014 eV (0.6% of their mean size) from canonical CCSD(T) on average, and at most 0.04 eV (3%), and bound every complex a little too weakly.", "charges_and_bond_orders": "Charges, Wiberg's bond orders (both in intrinsic atomic orbitals) and frontier levels are ωB97M-V's in SMD. Atoms are numbered by their lines in that point's own structure, and angles are in degrees.", "free_energies": "A free energy adds to each method's energy the zero-point and thermal terms of a rigid rotor and harmonic oscillator, with Grimme's free-rotor entropy for soft modes, at 1 mol/L. Each state is the lowest arrangement that was found for it, with no symmetry number or entropy of conformers, so values are for one bond. Changes of conformer and of hydrogen bonds, the moves of protons away from an intermediate's centre or within the reactants' and products' complexes, and a metal's uptake of water are all taken to be fast.", "barriers_and_rates": "The barrier is the largest rise in free energy along the path, from the separate reactants, their complex, or any intermediate that is reached before that rise's top. B3LYP-D4, with estimated thermal terms, judges which minima off the path are so reached. But where such a minimum seemed deep enough to raise the barrier, and its way in lay within about 30 kJ/mol of that top, ωB97M-V at 25 °C settles it for all methods. Every method's barrier is along the path that is lowest by ωB97M-V, which needn't be its own lowest. Rates are Eyring's, with no tunnelling or recrossing. The continuum is that of pure water at 25 °C at every temperature, which is a rough stand-in for a hot or concentrated bath, and its own entropy is counted in the energy. Bringing molecules together costs a gas's entropy here, so a barrier from the separate reactants probably grows too fast with temperature, by roughly 15 kJ/mol in 100 K, and these rates give no reliable activation energy."}, "known_errors": "These calculations missed their check against measurements, in every method. On 31 measured rates of molecules in water, ωB97M-V's barriers are 13 kJ/mol (17%) off on average, which is over a hundredfold in rate. It orders 49 of 53 clearly different pairs of molecules' rates rightly, but its differences are about as far off as the measured ones are large. Against 19 etch rates of Si, Ge and their compounds, each taken as one site's barrier, it's 27 kJ/mol (30%) off, and orders only 16 of 21 clear pairs rightly, so it doesn't predict selectivities. Its 22 activation energies are 30 kJ/mol (51%) too low on average. No molecule tested an oxidation, fluoride's attack on Si, or any bond of Si or Ge but Si–O, and nothing tested HfO₂, ZrO₂, a low-k film or any III–V compound but AlN. For Si–O bonds, ωB97M-V's barriers are 13 kJ/mol (19%) too high on average for four methylsiloxanes with H₃O⁺ and OH⁻, but 30 (30%) too low against six etch rates of silica. In our own tests, three new searches in place of the one, with an earlier and less thorough way of following them up, moved 102 barriers by 4 kJ/mol (6%) on average, 13 of them by over 10, and by at most 26. Converging and vibrating the structures again in a triple-zeta basis on every atom moved 21 smaller cases' barriers by 1.2 kJ/mol (1.4%) on average, and by at most 4. The forces leave out the grid's response. Adding it, on a finer grid, moved 34 structures' free energies by 0.3 kJ/mol on average (0.4% of a typical barrier), and by at most 3.", "separate_reactants": {"about": "The zero of every level is the cluster alone at 1 mol/L, and the etchant together with its waters at 1 mol/L, each in the continuum. That leaves out the coming together of HF and H₃O⁺ from a dilute bath, whose free energy is +21 kJ/mol by ωB97M-V at 1 mol/L, from three waters round each.", "cluster": {"centre": "Si2", "centre's_charge": 1.96, "centre's_neighbours": [{"atoms": "Si2–O12", "group": "O(Si), which leaves", "length_ang": 1.628, "bond_order": 0.71, "charge": -1.02, "hydrogen_bonds_accepted": 0}, {"atoms": "Si2–O1", "group": "OH", "length_ang": 1.634, "bond_order": 0.75, "charge": -0.91, "hydrogen_bonds_accepted": 0, "angle_from_the_leaving_atom": 110}, {"atoms": "Si2–O3", "group": "OH", "length_ang": 1.625, "bond_order": 0.77, "charge": -0.91, "hydrogen_bonds_accepted": 0, "angle_from_the_leaving_atom": 111}, {"atoms": "Si2–O4", "group": "O(Si)", "length_ang": 1.622, "bond_order": 0.71, "charge": -1.02, "hydrogen_bonds_accepted": 0, "angle_from_the_leaving_atom": 109}], "highest_filled_eV": -10.848, "lowest_empty_eV": 0.76}, "etchant_with_its_waters": {"molecules": "HF + H₃O⁺ + 3 H₂O", "highest_filled_eV": -12.274, "imaginary_modes_counted_as_real_per_cm": ["30i"]}}, "mechanism": "associative: the centre takes a new group, and the bond breaks afterwards", "lowest_path_found": [{"point": "the reactants' complex", "molecules": "Si₅H₁₀O₇ + HF + H₃O⁺ + 3 H₂O", "free_energy_at_25_C_kJ_per_mol": {"ωB97M-V": 23.3, "PBE0-D3(BJ)": 16.8, "r²SCAN-D4": 19.6, "LC-ωPBE-D3(BJ)": 23.2, "ωB97M-V in C-PCM": 24.0}, "energy_without_thermal_terms_by_ωB97M-V_kJ_per_mol": -46.1, "centre": "Si2", "centre's_charge": 1.96, "centre's_neighbours": [{"atoms": "Si2–O12", "group": "O(Si), which leaves", "length_ang": 1.618, "bond_order": 0.74, "charge": -1.01, "hydrogen_bonds_accepted": 0}, {"atoms": "Si2–O1", "group": "OH", "length_ang": 1.633, "bond_order": 0.74, "charge": -0.88, "hydrogen_bonds_accepted": 1, "angle_from_the_leaving_atom": 110}, {"atoms": "Si2–O3", "group": "OH", "length_ang": 1.637, "bond_order": 0.73, "charge": -0.87, "hydrogen_bonds_accepted": 1, "angle_from_the_leaving_atom": 112}, {"atoms": "Si2–O4", "group": "O(Si)", "length_ang": 1.615, "bond_order": 0.73, "charge": -1.01, "hydrogen_bonds_accepted": 0, "angle_from_the_leaving_atom": 110}]}, {"point": "saddle 1", "what": "Between the two ends of its descents, Si2–F13 forms and H28 moves from F13 to O14.", "unstable_mode_per_cm": "215i", "that_mode_mostly_changes": ["Si2–F13", "F13–H28", "O14–H28"], "free_energy_at_25_C_kJ_per_mol": {"ωB97M-V": 61.5, "PBE0-D3(BJ)": 66.2, "r²SCAN-D4": 61.3, "LC-ωPBE-D3(BJ)": 66.0, "ωB97M-V in C-PCM": 76.7}, "energy_without_thermal_terms_by_ωB97M-V_kJ_per_mol": -19.6, "centre": "Si2", "centre's_charge": 1.92, "centre's_neighbours": [{"atoms": "Si2–O12", "group": "O(Si), which leaves", "length_ang": 1.673, "bond_order": 0.64, "charge": -1.03, "hydrogen_bonds_accepted": 0}, {"atoms": "Si2–O1", "group": "OH", "length_ang": 1.67, "bond_order": 0.68, "charge": -0.84, "hydrogen_bonds_accepted": 1, "angle_from_the_leaving_atom": 99}, {"atoms": "Si2–O3", "group": "OH", "length_ang": 1.639, "bond_order": 0.77, "charge": -0.9, "hydrogen_bonds_accepted": 0, "angle_from_the_leaving_atom": 98}, {"atoms": "Si2–O4", "group": "O(Si)", "length_ang": 1.631, "bond_order": 0.69, "charge": -1.01, "hydrogen_bonds_accepted": 0, "angle_from_the_leaving_atom": 101}, {"atoms": "Si2–F13", "group": "F", "length_ang": 2.197, "bond_order": 0.21, "charge": -0.6, "hydrogen_bonds_accepted": 1, "angle_from_the_leaving_atom": 177}], "other_changing_bonds": [{"atoms": "F13–H28", "length_ang": 1.217, "bond_order": 0.34}, {"atoms": "O14–H28", "length_ang": 1.139, "bond_order": 0.49}]}, {"point": "intermediate 1", "what": "an adduct", "molecules": "Si₅H₁₀O₇F⁻ + 2 H₃O⁺ + 2 H₂O", "free_energy_at_25_C_kJ_per_mol": {"ωB97M-V": 41.4, "PBE0-D3(BJ)": 44.7, "r²SCAN-D4": 38.9, "LC-ωPBE-D3(BJ)": 42.8, "ωB97M-V in C-PCM": 50.1}, "energy_without_thermal_terms_by_ωB97M-V_kJ_per_mol": -39.0, "centre": "Si2", "centre's_charge": 1.91, "centre's_neighbours": [{"atoms": "Si2–O12", "group": "O(Si), which leaves", "length_ang": 1.767, "bond_order": 0.52, "charge": -0.99, "hydrogen_bonds_accepted": 1}, {"atoms": "Si2–O1", "group": "OH", "length_ang": 1.703, "bond_order": 0.62, "charge": -0.81, "hydrogen_bonds_accepted": 1, "angle_from_the_leaving_atom": 88}, {"atoms": "Si2–O3", "group": "OH", "length_ang": 1.676, "bond_order": 0.7, "charge": -0.87, "hydrogen_bonds_accepted": 1, "angle_from_the_leaving_atom": 91}, {"atoms": "Si2–O4", "group": "O(Si)", "length_ang": 1.663, "bond_order": 0.66, "charge": -1.01, "hydrogen_bonds_accepted": 0, "angle_from_the_leaving_atom": 91}, {"atoms": "Si2–F13", "group": "F", "length_ang": 1.726, "bond_order": 0.49, "charge": -0.64, "hydrogen_bonds_accepted": 0, "angle_from_the_leaving_atom": 176}]}, {"point": "saddle 2", "what": "Between the two ends of its descents, H37 moves from O17 to O1.", "unstable_mode_per_cm": "415i", "that_mode_mostly_changes": ["O17–H37", "O1–H37"], "free_energy_at_25_C_kJ_per_mol": {"ωB97M-V": 45.7, "PBE0-D3(BJ)": 49.5, "r²SCAN-D4": 42.3, "LC-ωPBE-D3(BJ)": 46.6, "ωB97M-V in C-PCM": 60.8}, "energy_without_thermal_terms_by_ωB97M-V_kJ_per_mol": -26.2, "centre": "Si2", "centre's_charge": 1.92, "centre's_neighbours": [{"atoms": "Si2–O12", "group": "O(Si), which leaves", "length_ang": 1.781, "bond_order": 0.5, "charge": -0.97, "hydrogen_bonds_accepted": 1}, {"atoms": "Si2–O1", "group": "OH₂", "length_ang": 1.715, "bond_order": 0.59, "charge": -0.75, "hydrogen_bonds_accepted": 0, "angle_from_the_leaving_atom": 90}, {"atoms": "Si2–O3", "group": "OH", "length_ang": 1.657, "bond_order": 0.75, "charge": -0.9, "hydrogen_bonds_accepted": 0, "angle_from_the_leaving_atom": 90}, {"atoms": "Si2–O4", "group": "O(Si)", "length_ang": 1.657, "bond_order": 0.67, "charge": -1.01, "hydrogen_bonds_accepted": 0, "angle_from_the_leaving_atom": 90}, {"atoms": "Si2–F13", "group": "F", "length_ang": 1.726, "bond_order": 0.48, "charge": -0.61, "hydrogen_bonds_accepted": 1, "angle_from_the_leaving_atom": 177}], "other_changing_bonds": [{"atoms": "O1–H37", "length_ang": 1.172, "bond_order": 0.44}, {"atoms": "O17–H37", "length_ang": 1.242, "bond_order": 0.39}]}, {"point": "intermediate 2", "what": "an adduct", "molecules": "Si₅H₁₁O₇F + H₃O⁺ + 3 H₂O", "free_energy_at_25_C_kJ_per_mol": {"ωB97M-V": 19.8, "PBE0-D3(BJ)": 27.9, "r²SCAN-D4": 24.8, "LC-ωPBE-D3(BJ)": 25.0, "ωB97M-V in C-PCM": 24.5}, "energy_without_thermal_terms_by_ωB97M-V_kJ_per_mol": -58.8, "centre": "Si2", "centre's_charge": 1.93, "centre's_neighbours": [{"atoms": "Si2–O12", "group": "O(Si), which leaves", "length_ang": 1.65, "bond_order": 0.68, "charge": -1.02, "hydrogen_bonds_accepted": 0}, {"atoms": "Si2–O1", "group": "OH", "length_ang": 1.679, "bond_order": 0.68, "charge": -0.84, "hydrogen_bonds_accepted": 1, "angle_from_the_leaving_atom": 121}, {"atoms": "Si2–O3", "group": "OH₂", "length_ang": 1.893, "bond_order": 0.4, "charge": -0.71, "hydrogen_bonds_accepted": 0, "angle_from_the_leaving_atom": 85}, {"atoms": "Si2–O4", "group": "O(Si)", "length_ang": 1.645, "bond_order": 0.69, "charge": -1.01, "hydrogen_bonds_accepted": 0, "angle_from_the_leaving_atom": 119}, {"atoms": "Si2–F13", "group": "F", "length_ang": 1.691, "bond_order": 0.52, "charge": -0.63, "hydrogen_bonds_accepted": 0, "angle_from_the_leaving_atom": 94}]}, {"point": "saddle 3", "what": "Between the two ends of its descents, H18 moves from O1 to O16 and H28 moves from O17 to O12.", "unstable_mode_per_cm": "464i", "that_mode_mostly_changes": ["O17–H28", "O12–H28"], "free_energy_at_25_C_kJ_per_mol": {"ωB97M-V": 36.8, "PBE0-D3(BJ)": 39.3, "r²SCAN-D4": 34.3, "LC-ωPBE-D3(BJ)": 35.7, "ωB97M-V in C-PCM": 40.8}, "energy_without_thermal_terms_by_ωB97M-V_kJ_per_mol": -28.6, "centre": "Si2", "centre's_charge": 1.93, "centre's_neighbours": [{"atoms": "Si2–O12", "group": "OH(Si), which leaves", "length_ang": 1.826, "bond_order": 0.44, "charge": -0.9, "hydrogen_bonds_accepted": 0}, {"atoms": "Si2–O1", "group": "OH₂", "length_ang": 1.716, "bond_order": 0.57, "charge": -0.73, "hydrogen_bonds_accepted": 0, "angle_from_the_leaving_atom": 87}, {"atoms": "Si2–O3", "group": "OH", "length_ang": 1.652, "bond_order": 0.76, "charge": -0.9, "hydrogen_bonds_accepted": 0, "angle_from_the_leaving_atom": 88}, {"atoms": "Si2–O4", "group": "O(Si)", "length_ang": 1.651, "bond_order": 0.67, "charge": -1.01, "hydrogen_bonds_accepted": 0, "angle_from_the_leaving_atom": 89}, {"atoms": "Si2–F13", "group": "F", "length_ang": 1.689, "bond_order": 0.53, "charge": -0.63, "hydrogen_bonds_accepted": 0, "angle_from_the_leaving_atom": 175}], "other_changing_bonds": [{"atoms": "O1–H18", "length_ang": 1.073, "bond_order": 0.56}, {"atoms": "O12–H28", "length_ang": 1.18, "bond_order": 0.43}, {"atoms": "O16–H18", "length_ang": 1.396, "bond_order": 0.26}, {"atoms": "O17–H28", "length_ang": 1.237, "bond_order": 0.39}]}, {"point": "intermediate 3", "what": "an adduct", "molecules": "Si₅H₁₁O₇F + H₃O⁺ + 3 H₂O", "free_energy_at_25_C_kJ_per_mol": {"ωB97M-V": 33.2, "PBE0-D3(BJ)": 41.4, "r²SCAN-D4": 37.7, "LC-ωPBE-D3(BJ)": 36.2, "ωB97M-V in C-PCM": 34.9}, "energy_without_thermal_terms_by_ωB97M-V_kJ_per_mol": -41.4, "centre": "Si2", "centre's_charge": 1.93, "centre's_neighbours": [{"atoms": "Si2–O12", "group": "OH(Si), which leaves", "length_ang": 1.898, "bond_order": 0.38, "charge": -0.85, "hydrogen_bonds_accepted": 0}, {"atoms": "Si2–O1", "group": "OH", "length_ang": 1.678, "bond_order": 0.66, "charge": -0.84, "hydrogen_bonds_accepted": 1, "angle_from_the_leaving_atom": 85}, {"atoms": "Si2–O3", "group": "OH", "length_ang": 1.651, "bond_order": 0.75, "charge": -0.9, "hydrogen_bonds_accepted": 0, "angle_from_the_leaving_atom": 86}, {"atoms": "Si2–O4", "group": "O(Si)", "length_ang": 1.651, "bond_order": 0.66, "charge": -1.01, "hydrogen_bonds_accepted": 0, "angle_from_the_leaving_atom": 86}, {"atoms": "Si2–F13", "group": "F", "length_ang": 1.69, "bond_order": 0.53, "charge": -0.63, "hydrogen_bonds_accepted": 0, "angle_from_the_leaving_atom": 178}]}, {"point": "saddle 4", "what": "Between the two ends of its descents, Si2–O12 breaks.", "unstable_mode_per_cm": "122i", "that_mode_mostly_changes": ["Si2–O12"], "free_energy_at_25_C_kJ_per_mol": {"ωB97M-V": 46.2, "PBE0-D3(BJ)": 52.6, "r²SCAN-D4": 49.9, "LC-ωPBE-D3(BJ)": 52.6, "ωB97M-V in C-PCM": 54.6}, "energy_without_thermal_terms_by_ωB97M-V_kJ_per_mol": -32.8, "centre": "Si2", "centre's_charge": 1.95, "centre's_neighbours": [{"atoms": "Si2–O12", "group": "OH(Si), which leaves", "length_ang": 2.209, "bond_order": 0.23, "charge": -0.87, "hydrogen_bonds_accepted": 0}, {"atoms": "Si2–O1", "group": "OH", "length_ang": 1.633, "bond_order": 0.78, "charge": -0.89, "hydrogen_bonds_accepted": 0, "angle_from_the_leaving_atom": 84}, {"atoms": "Si2–O3", "group": "OH", "length_ang": 1.646, "bond_order": 0.72, "charge": -0.86, "hydrogen_bonds_accepted": 1, "angle_from_the_leaving_atom": 86}, {"atoms": "Si2–O4", "group": "O(Si)", "length_ang": 1.631, "bond_order": 0.69, "charge": -1.01, "hydrogen_bonds_accepted": 0, "angle_from_the_leaving_atom": 81}, {"atoms": "Si2–F13", "group": "F", "length_ang": 1.658, "bond_order": 0.55, "charge": -0.6, "hydrogen_bonds_accepted": 1, "angle_from_the_leaving_atom": 179}]}, {"point": "the products' complex", "molecules": "Si₅H₁₁O₇F + H₃O⁺ + 3 H₂O", "free_energy_at_25_C_kJ_per_mol": {"ωB97M-V": 9.6, "PBE0-D3(BJ)": 7.5, "r²SCAN-D4": 9.3, "LC-ωPBE-D3(BJ)": 13.8, "ωB97M-V in C-PCM": 10.2}, "energy_without_thermal_terms_by_ωB97M-V_kJ_per_mol": -63.6, "centre": "Si2", "centre's_charge": 2.01, "centre's_neighbours": [{"atoms": "Si2–O12", "group": "OH(Si), which leaves", "length_ang": 3.493, "bond_order": 0, "charge": -0.88, "hydrogen_bonds_accepted": 1}, {"atoms": "Si2–O1", "group": "OH", "length_ang": 1.623, "bond_order": 0.75, "charge": -0.89, "hydrogen_bonds_accepted": 1}, {"atoms": "Si2–O3", "group": "OH", "length_ang": 1.613, "bond_order": 0.8, "charge": -0.93, "hydrogen_bonds_accepted": 0}, {"atoms": "Si2–O4", "group": "O(Si)", "length_ang": 1.608, "bond_order": 0.73, "charge": -1.02, "hydrogen_bonds_accepted": 0}, {"atoms": "Si2–F13", "group": "F", "length_ang": 1.606, "bond_order": 0.63, "charge": -0.58, "hydrogen_bonds_accepted": 0}]}], "barrier": {"at_25_C_kJ_per_mol": {"ωB97M-V": 61.5, "PBE0-D3(BJ)": 66.2, "r²SCAN-D4": 61.3, "LC-ωPBE-D3(BJ)": 66.0, "ωB97M-V in C-PCM": 76.7}, "range_over_the_methods_kJ_per_mol": 15.4, "that_range_as_percent_of_ωB97M-V's_barrier": 25, "by_ωB97M-V_it_runs": "from the separate reactants to saddle 1", "its_parts_by_ωB97M-V_kJ_per_mol": {"energy_in_a_vacuum": -19.0, "the_continuum": -0.6, "zero_point_energy": 18.4, "thermal_enthalpy": -3.2, "minus_T_times_entropy": 66.0}, "the_same_rise_by_the_structures'_B3LYP-D4_kJ_per_mol": 65.7}, "rates": [{"celsius": 25, "barrier_by_ωB97M-V_kJ_per_mol": 61.5, "log10_of_the_rate_per_second_with_1_mol_per_L_of_etchant_with_its_parts_together": {"ωB97M-V": 2.0, "PBE0-D3(BJ)": 1.2, "r²SCAN-D4": 2.1, "LC-ωPBE-D3(BJ)": 1.2, "ωB97M-V in C-PCM": -0.7}}, {"celsius": 80, "barrier_by_ωB97M-V_kJ_per_mol": 73.6, "log10_of_the_rate_per_second_with_1_mol_per_L_of_etchant_with_its_parts_together": {"ωB97M-V": 2.0, "PBE0-D3(BJ)": 1.3, "r²SCAN-D4": 2.0, "LC-ωPBE-D3(BJ)": 1.3, "ωB97M-V in C-PCM": -0.3}}], "another_path": {"mechanism": "associative: the centre takes a new group, and the bond breaks afterwards", "points": ["the reactants' complex", {"point": "saddle 5", "what": "Between the two ends of its descents, Si2–F13 forms, H18 moves from O14 to O1, H33 moves from O17 to O15 and H37 moves from F13 to O17.", "unstable_mode_per_cm": "209i", "that_mode_mostly_changes": ["Si2–F13", "F13–H37"], "free_energy_at_25_C_kJ_per_mol": {"ωB97M-V": 63.5, "PBE0-D3(BJ)": 69.3, "r²SCAN-D4": 62.0, "LC-ωPBE-D3(BJ)": 67.3, "ωB97M-V in C-PCM": 72.5}, "energy_without_thermal_terms_by_ωB97M-V_kJ_per_mol": -11.9, "centre": "Si2", "centre's_charge": 1.91, "centre's_neighbours": [{"atoms": "Si2–O12", "group": "O(Si), which leaves", "length_ang": 1.625, "bond_order": 0.73, "charge": -1.0, "hydrogen_bonds_accepted": 0}, {"atoms": "Si2–O1", "group": "OH", "length_ang": 1.706, "bond_order": 0.61, "charge": -0.84, "hydrogen_bonds_accepted": 1, "angle_from_the_leaving_atom": 100}, {"atoms": "Si2–O3", "group": "OH", "length_ang": 1.651, "bond_order": 0.73, "charge": -0.87, "hydrogen_bonds_accepted": 1, "angle_from_the_leaving_atom": 121}, {"atoms": "Si2–O4", "group": "O(Si)", "length_ang": 1.631, "bond_order": 0.7, "charge": -1.01, "hydrogen_bonds_accepted": 0, "angle_from_the_leaving_atom": 115}, {"atoms": "Si2–F13", "group": "F", "length_ang": 2.191, "bond_order": 0.21, "charge": -0.6, "hydrogen_bonds_accepted": 1, "angle_from_the_leaving_atom": 83}], "other_changing_bonds": [{"atoms": "O1–H18", "length_ang": 1.468, "bond_order": 0.22}, {"atoms": "F13–H37", "length_ang": 1.262, "bond_order": 0.3}, {"atoms": "O14–H18", "length_ang": 1.051, "bond_order": 0.61}, {"atoms": "O15–H33", "length_ang": 1.535, "bond_order": 0.19}, {"atoms": "O17–H33", "length_ang": 1.03, "bond_order": 0.64}, {"atoms": "O17–H37", "length_ang": 1.109, "bond_order": 0.52}]}, "intermediate 2", "saddle 3", "intermediate 3", "saddle 4", "the products' complex"], "barrier_at_25_C_kJ_per_mol": {"ωB97M-V": 63.5, "PBE0-D3(BJ)": 69.3, "r²SCAN-D4": 62.0, "LC-ωPBE-D3(BJ)": 67.3, "ωB97M-V in C-PCM": 72.5}}, "net_reaction": {"about": "That bond's reaction with the neutral reagent, between separate molecules in the continuum with no explicit water, each at 1 mol/L but for water, which is pure. Against eight measured equilibria, ωB97M-V's net reactions are 28 kJ/mol (109%) too favourable for the four in which HF replaces a borate's OH, and 6 (47%) off on average for the rest. Against the NBS tables (Wagman et al., J. Phys. Chem. Ref. Data 11, Suppl. 2, 1982), ωB97M-V in SMD hydrates a lone HF 14 kJ/mol (43%) too weakly, and a water 4 kJ/mol (16%) too strongly, which by itself makes the side with HF too high.", "smiles": "F + O[Si]1(O)O[SiH2]O[SiH2]O[SiH2]O[SiH2]O1 >> O[SiH2]O[SiH2]O[SiH2]O[SiH2]O[Si](O)(O)F", "free_energy_at_25_C_kJ_per_mol": {"ωB97M-V": -9.8, "PBE0-D3(BJ)": -8.6, "r²SCAN-D4": -14.4, "LC-ωPBE-D3(BJ)": -6.9, "CCSD(T)": -6.5, "ωB97M-V in C-PCM": -8.6}, "energy_without_thermal_terms_by_ωB97M-V_kJ_per_mol": -48.4}, "other_saddles_or_held_points": {"about": "These are the structures' own B3LYP-D4 energies, with no thermal terms, above the reactants' complex. None is on the paths above.", "list": [{"between": ["intermediate 3", "an adduct"], "is_a_saddle": true, "energy_kJ_per_mol": 37.7, "changing_bonds_ang": ["O–H 1.20", "O–H 1.21"]}, {"between": ["intermediate 2", "an adduct"], "is_a_saddle": true, "energy_kJ_per_mol": 40.9, "changing_bonds_ang": ["O–H 1.22", "O–H 1.21"]}, {"between": ["the reactants' complex", "intermediate 3"], "is_a_saddle": true, "energy_kJ_per_mol": 63.8, "changing_bonds_ang": ["Si–F 2.22", "O–H 1.55", "F–H 1.22", "O–H 1.14", "O–H 1.03", "O–H 1.03", "O–H 1.54"]}]}, "starts_in_the_search": 9720, "series": ["Si(OH)₂ in a ring of O and SiH₂, in which what changes is the ring's size", "Si(OH)₂–O in the ring Si(OH)₂O(SiH₂O)₄ with each etchant"], "structures_ang": {"the separate cluster": ["O -0.365 1.023 1.931", "Si 0.872 1.494 0.974", "O 1.691 2.681 1.723", "O 1.939 0.295 0.734", "Si 2.271 -1.304 0.605", "O 0.891 -2.122 0.268", "Si -0.700 -2.386 0.527", "O -1.535 -1.003 0.171", "Si -2.364 -0.320 -1.086", "O -1.320 0.528 -2.017", "Si -0.085 1.610 -2.015", "O 0.297 1.988 -0.466", "H -1.011 0.399 1.554", "H 1.243 3.515 1.929", "H 3.207 -1.499 -0.515", "H 2.822 -1.783 1.888", "H -1.144 -3.466 -0.373", "H -0.935 -2.683 1.951", "H -3.366 0.586 -0.496", "H -2.961 -1.382 -1.917", "H -0.524 2.843 -2.692", "H 1.077 0.986 -2.677"], "the reactants' complex": ["O 0.025 -1.399 -1.190", "Si -0.395 0.113 -1.644", "O 0.317 0.416 -3.086", "O 0.191 1.236 -0.642", "Si 1.073 1.785 0.622", "O 0.534 1.097 2.007", "Si -0.683 0.836 3.062", "O -1.919 0.062 2.279", "Si -3.470 0.351 1.783", "O -3.449 1.136 0.350", "Si -3.345 1.083 -1.283", "O -2.006 0.237 -1.723", "F 4.067 -0.162 -1.586", "O 2.869 1.373 -2.958", "O -0.699 -2.250 1.209", "O 1.993 -1.981 1.808", "O 2.518 -1.990 -0.653", "H -0.338 -1.766 -0.331", "H 0.108 -0.122 -3.866", "H 2.484 1.398 0.455", "H 0.888 3.247 0.688", "H -1.193 2.121 3.585", "H -0.181 -0.060 4.116", "H -4.136 1.221 2.769", "H -4.116 -0.965 1.632", "H -3.239 2.471 -1.768", "H -4.510 0.372 -1.839", "H 2.119 -1.120 2.238", "H 3.272 1.447 -3.839", "H 1.946 1.044 -3.101", "H 3.542 0.513 -2.205", "H -1.261 -1.565 1.628", "H -1.160 -3.094 1.335", "H 1.015 -2.095 1.732", "H 1.595 -1.778 -1.003", "H 3.138 -1.267 -0.971", "H 2.407 -1.945 0.388"], "saddle 1": ["O 1.955 -0.940 0.577", "Si 1.631 0.547 1.264", "O 2.261 0.893 2.736", "O 0.182 1.169 0.845", "Si -1.068 2.165 1.166", "O -1.648 2.722 -0.264", "Si -1.863 2.390 -1.850", "O -0.883 1.121 -2.267", "Si 0.670 0.914 -2.812", "O 1.652 2.010 -2.113", "Si 2.470 2.617 -0.822", "O 2.659 1.486 0.336", "F 0.379 -0.743 2.526", "O -1.675 -1.620 1.777", "O 0.364 -2.678 -0.452", "O -0.758 -4.143 1.421", "O -1.725 -1.215 -0.914", "H 2.682 -0.899 -0.066", "H 1.835 0.424 3.470", "H -0.611 3.326 1.955", "H -2.138 1.420 1.858", "H -3.253 1.960 -2.081", "H -1.492 3.580 -2.639", "H 1.062 -0.457 -2.444", "H 0.696 1.141 -4.268", "H 3.808 3.030 -1.285", "H 1.692 3.764 -0.306", "H -0.690 -1.169 2.127", "H -1.507 -2.598 1.743", "H -1.809 -1.350 0.830", "H -0.449 -2.140 -0.742", "H -1.314 -4.879 1.117", "H 0.992 -2.011 0.004", "H -0.206 -4.504 2.135", "H 0.027 -3.320 0.252", "H -2.455 -1.613 -1.414", "H -1.472 -0.400 -1.401"], "intermediate 1": ["O 0.894 -0.157 -1.010", "Si 1.542 0.005 0.557", "O 2.469 1.339 0.968", "O 1.240 -1.170 1.695", "Si 1.489 -2.768 1.905", "O 0.945 -3.602 0.599", "Si -0.071 -3.675 -0.681", "O -1.385 -2.733 -0.429", "Si -2.507 -2.106 0.585", "O -1.814 -1.040 1.603", "Si -1.109 0.368 2.052", "O 0.064 0.861 1.011", "F 2.946 -0.828 0.000", "O -1.541 2.715 -2.381", "O 2.046 3.854 -0.018", "O -1.420 0.192 -1.750", "O -0.381 3.150 -0.034", "H -0.401 0.030 -1.430", "H 3.418 1.185 0.844", "H 2.921 -3.085 2.072", "H 0.711 -3.174 3.093", "H 0.617 -3.177 -1.887", "H -0.497 -5.080 -0.839", "H -3.081 -3.193 1.406", "H -3.537 -1.443 -0.236", "H -0.596 0.194 3.423", "H -2.138 1.432 2.013", "H -0.234 2.207 0.360", "H -1.055 2.979 -3.181", "H 1.459 -0.605 -1.657", "H -2.429 3.102 -2.469", "H 2.316 2.969 0.337", "H 2.468 3.925 -0.889", "H -1.621 -0.409 -2.489", "H -1.514 1.145 -2.076", "H 0.573 3.546 -0.121", "H -0.788 3.050 -0.944"], "saddle 2": ["O 0.382 -1.048 0.437", "Si 0.571 0.293 1.490", "O 1.613 0.182 2.774", "O -0.299 1.663 1.159", "Si -1.844 2.185 1.072", "O -2.705 1.221 0.063", "Si -2.826 0.542 -1.421", "O -1.341 0.365 -2.088", "Si -0.039 1.060 -2.796", "O 0.746 2.008 -1.721", "Si 1.880 2.184 -0.550", "O 1.907 0.887 0.474", "F -0.727 -0.362 2.420", "O 2.235 -1.961 -1.330", "O 3.842 -0.633 0.184", "O -3.112 -1.627 1.980", "O -1.402 -2.664 0.275", "H 1.052 -1.265 -0.260", "H 1.218 -0.187 3.578", "H -1.802 3.559 0.532", "H -2.504 2.140 2.391", "H -3.425 -0.795 -1.273", "H -3.644 1.423 -2.283", "H 0.848 -0.027 -3.256", "H -0.487 1.921 -3.909", "H 3.215 2.195 -1.186", "H 1.621 3.450 0.155", "H 2.207 -1.648 -2.250", "H -2.152 -2.358 0.874", "H 2.224 -2.931 -1.377", "H 3.061 0.065 0.400", "H 4.089 -1.101 1.003", "H 3.377 -1.293 -0.433", "H -2.402 -1.026 2.281", "H -3.781 -1.050 1.580", "H -1.113 -3.529 0.610", "H -0.484 -1.837 0.401"], "intermediate 2": ["O 1.331 -1.827 -0.476", "Si 0.822 -0.289 -0.920", "O -0.610 -0.519 0.295", "O -0.269 -0.115 -2.139", "Si -1.825 0.280 -2.449", "O -2.235 1.668 -1.684", "Si -1.837 3.019 -0.854", "O -0.523 3.729 -1.520", "Si 0.911 3.725 -2.306", "O 2.095 3.204 -1.298", "Si 2.332 2.222 -0.002", "O 1.219 1.022 -0.002", "F 2.144 -0.108 -1.959", "O -2.098 -2.795 0.426", "O -0.100 -0.161 2.805", "O 0.315 -3.546 1.098", "O 0.817 -2.706 3.506", "H 0.772 -2.860 0.479", "H -1.186 -1.325 0.252", "H -1.942 0.486 -3.905", "H -2.735 -0.785 -1.981", "H -1.530 2.668 0.546", "H -2.968 3.961 -0.950", "H 1.228 5.107 -2.709", "H 0.823 2.813 -3.465", "H 2.123 2.997 1.237", "H 3.707 1.691 -0.081", "H 1.754 -2.792 3.749", "H -2.475 -3.183 -0.381", "H 2.133 -2.135 -0.927", "H -2.826 -2.760 1.069", "H 0.595 0.503 2.933", "H 0.278 -1.006 3.139", "H -0.669 -3.410 0.927", "H 0.506 -3.263 2.056", "H -0.399 -0.357 1.277", "H 0.324 -3.154 4.214"], "saddle 3": ["O 1.378 0.427 -0.732", "Si 1.682 0.502 0.955", "O 2.364 1.856 1.611", "O 1.108 -0.732 1.891", "Si 1.151 -2.364 1.979", "O 0.690 -3.002 0.541", "Si -0.222 -3.036 -0.812", "O -1.452 -1.938 -0.693", "Si -2.607 -1.467 0.389", "O -1.902 -0.549 1.539", "Si -1.227 0.837 2.074", "O 0.054 1.316 1.112", "F 3.169 -0.247 0.671", "O -2.328 2.664 -1.457", "O 2.912 -0.699 -2.438", "O -0.709 0.528 -2.031", "O -0.243 3.439 -0.003", "H 0.439 0.543 -1.236", "H 3.332 1.835 1.654", "H 2.515 -2.849 2.265", "H 0.194 -2.767 3.026", "H 0.592 -2.641 -1.975", "H -0.793 -4.389 -0.957", "H -3.185 -2.656 1.044", "H -3.601 -0.675 -0.359", "H -0.792 0.646 3.464", "H -2.202 1.937 1.939", "H -0.056 2.358 0.569", "H -2.657 3.169 -2.218", "H 2.046 -0.025 -1.367", "H -3.104 2.506 -0.894", "H 2.611 -1.614 -2.565", "H 3.842 -0.775 -2.169", "H -1.144 -0.317 -1.813", "H -1.355 1.246 -1.821", "H 0.521 3.651 -0.565", "H -1.019 3.280 -0.615"], "intermediate 3": ["O 1.325 0.282 -0.713", "Si 1.999 0.440 0.816", "O 2.757 1.839 1.261", "O 1.586 -0.680 1.955", "Si 1.719 -2.284 2.244", "O 1.149 -3.131 0.961", "Si 0.364 -3.267 -0.462", "O -1.053 -2.421 -0.414", "Si -2.132 -1.820 0.677", "O -1.391 -0.726 1.633", "Si -0.865 0.691 2.226", "O 0.377 1.311 1.276", "F 3.419 -0.351 0.350", "O -1.032 3.279 -2.264", "O -1.656 -1.162 -3.009", "O -1.047 0.797 -1.478", "O 0.032 3.593 0.282", "H -0.087 0.600 -1.178", "H 3.716 1.833 1.122", "H 3.128 -2.669 2.455", "H 0.887 -2.585 3.423", "H 1.175 -2.702 -1.556", "H 0.059 -4.694 -0.679", "H -2.614 -2.916 1.540", "H -3.218 -1.186 -0.090", "H -0.393 0.498 3.603", "H -1.929 1.709 2.132", "H 0.235 2.256 0.843", "H -0.478 3.494 -3.033", "H 1.885 -0.145 -1.379", "H -1.892 3.698 -2.435", "H -2.567 -1.173 -3.343", "H -1.623 -1.852 -2.321", "H -1.323 0.089 -2.165", "H -1.079 1.725 -1.873", "H 0.877 4.069 0.234", "H -0.310 3.560 -0.641"], "saddle 4": ["O -2.083 2.522 0.676", "Si -0.829 1.476 0.648", "O 0.207 1.458 -0.631", "O -0.886 0.125 1.559", "Si -0.426 -0.601 2.951", "O 0.973 -1.417 2.709", "Si 1.902 -2.367 1.764", "O 1.703 -1.911 0.177", "Si 0.693 -2.403 -1.048", "O -0.850 -2.126 -0.620", "Si -2.305 -1.392 -0.498", "O -2.155 0.257 -0.631", "F 0.161 2.381 1.624", "O -0.176 0.960 -3.245", "O -2.852 1.376 -2.858", "O 2.852 1.596 2.101", "O 2.608 0.665 -0.229", "H -2.908 2.237 0.257", "H -0.047 1.203 -1.556", "H -0.185 0.402 4.005", "H -1.486 -1.559 3.321", "H 1.484 -3.777 1.896", "H 3.313 -2.142 2.115", "H 0.869 -3.854 -1.246", "H 1.065 -1.607 -2.231", "H -2.892 -1.740 0.805", "H -3.156 -1.828 -1.624", "H 1.985 2.040 2.170", "H 0.024 0.050 -3.518", "H 0.437 1.518 -3.751", "H -1.934 1.370 -3.212", "H -3.085 2.311 -2.751", "H -2.483 0.701 -1.485", "H 3.515 2.295 2.216", "H 2.815 1.040 0.725", "H 1.684 1.050 -0.457", "H 2.447 -0.309 -0.130"], "the products' complex": ["O 1.631 0.981 -0.715", "Si 2.180 0.914 0.811", "O 1.661 2.190 1.650", "O 1.806 -0.498 1.485", "Si 1.977 -1.885 2.336", "O 1.100 -3.060 1.614", "Si 0.217 -3.590 0.349", "O -0.514 -2.306 -0.396", "Si -1.760 -1.259 -0.105", "O -1.632 -0.689 1.416", "Si -1.580 0.489 2.552", "O -0.986 1.891 1.915", "F 3.781 1.044 0.792", "O -2.168 2.830 -0.345", "O 1.119 -1.032 -2.316", "O -0.112 2.479 -1.924", "O -0.534 0.709 -3.686", "H 0.580 1.997 -1.368", "H 0.682 2.215 1.812", "H 3.400 -2.279 2.337", "H 1.454 -1.681 3.698", "H 1.097 -4.213 -0.656", "H -0.813 -4.514 0.861", "H -3.032 -1.996 -0.231", "H -1.637 -0.165 -1.081", "H -0.639 0.095 3.614", "H -2.953 0.695 3.059", "H -1.446 2.294 1.135", "H -2.503 3.742 -0.323", "H 1.543 0.167 -1.298", "H -2.930 2.278 -0.592", "H 0.581 -1.636 -1.764", "H 1.825 -1.572 -2.705", "H -0.341 1.809 -2.688", "H -0.931 2.616 -1.346", "H -0.182 0.940 -4.560", "H 0.058 0.000 -3.336"], "saddle 5": ["O -0.734 -0.655 2.092", "Si 0.562 -0.381 1.017", "O 1.048 -1.958 1.018", "O -0.215 0.172 -0.306", "Si -1.659 0.578 -0.955", "O -2.175 1.968 -0.241", "Si -1.645 3.193 0.712", "O -0.186 3.721 0.199", "Si 1.247 3.549 -0.573", "O 2.335 2.831 0.414", "Si 2.587 1.851 1.702", "O 1.376 0.752 1.849", "F 2.279 -0.254 -0.338", "O -2.456 -2.418 1.589", "O -0.583 -2.173 -2.452", "O -0.894 -3.575 -0.051", "O 1.599 -0.828 -2.535", "H -1.785 -1.650 1.843", "H 1.855 -2.110 0.500", "H -1.464 0.834 -2.392", "H -2.672 -0.463 -0.700", "H -1.500 2.701 2.099", "H -2.614 4.300 0.615", "H 1.754 4.892 -0.910", "H 1.052 2.714 -1.776", "H 2.544 2.665 2.934", "H 3.896 1.193 1.545", "H 2.292 -1.367 -2.954", "H -3.215 -2.009 1.134", "H -1.088 0.115 2.562", "H -1.945 -2.990 0.895", "H -0.681 -2.765 -3.214", "H 0.743 -1.400 -2.493", "H -0.795 -4.541 -0.024", "H -0.081 -3.194 0.362", "H -0.708 -2.742 -1.656", "H 1.927 -0.554 -1.511"]}, "run_times": ["search by a learned potential (OrbMol-v2) plus a model of solvation (37 atoms): 1,131 s on 32 vCPUs (AMD EPYC).", "convergence of saddles, with the descents to their ends, by B3LYP-D4 in C-PCM water, in PySCF, 10 runs (37 atoms): 399 to 3,563 s each on 16 vCPUs (AMD EPYC, Intel Xeon).", "relaxation of the lowest candidates by B3LYP-D4 in C-PCM water, in PySCF, 6 runs (24 to 37 atoms): 393 to 1,379 s each on 16 vCPUs (AMD EPYC, Intel Xeon).", "vibrations by B3LYP-D4 in C-PCM water, in PySCF, 21 runs (24 to 37 atoms): 524 to 1,672 s each on 32 vCPUs (AMD EPYC, Intel Xeon).", "search by a learned potential (OrbMol-v2) plus a model of solvation, 3 runs (15 to 24 atoms): 392 to 430 s each on 16 vCPUs (AMD EPYC, Intel Xeon).", "relaxation of the lowest candidates by B3LYP-D4 in C-PCM water, in PySCF (22 atoms): 421 s on 8 vCPUs (AMD EPYC).", "vibrations by B3LYP-D4 in C-PCM water, in PySCF (22 atoms): 723 s on 16 vCPUs (AMD EPYC).", "relaxation of the lowest candidates by B3LYP-D4 in C-PCM water, in PySCF, 2 runs (2 to 15 atoms): 12 to 165 s each on 4 vCPUs (AMD EPYC, Intel Xeon).", "vibrations by B3LYP-D4 in C-PCM water, in PySCF, 2 runs (2 to 15 atoms): 7 to 311 s each on 4 vCPUs (AMD EPYC).", "search by a learned potential (OrbMol-v2) plus a model of solvation (2 atoms): 11 s on 4 vCPUs (AMD EPYC).", "def2-TZVPD single points in PySCF, in four functionals in SMD water, and in ωB97M-V also in C-PCM and a vacuum, 10 runs (37 atoms): 718 to 972 s each on 16 vCPUs (AMD EPYC, Intel Xeon).", "def2-TZVPD single points in PySCF, in four functionals in SMD water, and in ωB97M-V also in C-PCM and a vacuum, 3 runs (2 to 22 atoms): 11 to 1,274 s each on 4 vCPUs (AMD EPYC).", "def2-TZVPD single points in PySCF, in four functionals in SMD water, and in ωB97M-V also in C-PCM and a vacuum (24 atoms): 497 s on 8 vCPUs (AMD EPYC)."]}